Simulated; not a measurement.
{"formula": "BaY2F8", "space_group": "P4/mmm", "property": "Bader charges", "method": {"name": "r²SCAN, with Bader's analysis of the density", "program": "our DFT code", "known_error": "In our tests on over 100 crystals, our DFT code's and VASP's mean charges of an element differed by 0.01 e in the median, and by about 0.3 e at most, in perchlorates, where our DFT code's match a calculation with all the electrons."}, "notes": ["A Bader charge is not an oxidation state: in a salt it's usually smaller, and in an alloy it also counts how the atoms share the space.", "Our own script averages the atoms' charges, and gives any maximum of the density on a bond between two like atoms of a non-metal or metalloid to those atoms.", "The remaining notes are on the crystal's structure and ground state.", "The gap of a halide in r²SCAN is typically 25 to 35% too narrow, by our tests."], "values": {"mean_charges_e": {"Ba": 1.75, "Y": 2.42, "F": -0.82}, "mean_basin_volumes_Å3": {"Ba": 24.9, "Y": 12.0, "F": 15.1}}, "structure": {"cell": {"a": 5.391, "c": 6.305}, "sites": [["Ba", "1a", 0, 0, 0], ["Y", "2e", 0, 0.5, 0.5], ["F", "8r", 0.2465, 0.2465, 0.2996]], "relaxed_in": "r²SCAN", "starting_structure": "a calculated one from the Alexandria database"}, "ground_state": {"method": "r²SCAN", "program": "our DFT code", "energy_above_hull_meV_per_atom": 104, "magnetic_order": "none"}, "notes_on_the_results": {"notes": ["The basins leave out 7% of the cell, where the density is under 0.001 electrons per bohr³.", "The remaining notes are on the crystal's structure and ground state.", "The crystal lies 104 meV per atom above another structure of this formula, one from the Materials Project in space group C2/m."]}, "run_times": {"this_property": ["Our DFT code, r²SCAN single point with Bader charges (11 atoms, 200 k-points): 9 s on 4 vCPUs (AMD EPYC)."]}}